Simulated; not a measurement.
{"formula": "Mg2In3VS8", "space_group": "R-3m", "property": "altermagnetism and spin splitting", "method": {"name": "r²SCAN", "program": "dft", "known_error": "Its classing of a given order agreed with a second analysis for all 137 antiferromagnets in our tests, so it is as sure as the calculated order and structure."}, "notes": ["These values belong to the calculated collinear order, which may well not be the real one, and another order would have others.", "The remaining notes are on the crystal's structure and ground state.", "r²SCAN can choose the wrong magnetic order, or give one to a crystal that really has none."], "caution": "The crystal's structure or ground state is in some doubt; see the notes after the results.", "values": {"is_altermagnet": false, "largest_spin_moment_within_a_sphere_μB": 1.76}, "structure": {"cell": {"a": 7.566, "c": 18.407}, "sites": [["Mg", "6c", 0, 0, 0.3755], ["In", "9d", 0.5, 0, 0.5], ["V", "3a", 0, 0, 0], ["S", "6c", 0, 0, 0.2428], ["S", "18h", 0.1528, 0.8472, 0.0807]], "relaxed_in": "r²SCAN", "starting_structure": "a calculated one from the Alexandria database"}, "ground_state": {"method": "r²SCAN", "program": "dft", "energy_above_hull_meV_per_atom": 30, "magnetic_order": "antiferromagnetic"}, "notes_on_the_results": {"notes": ["In the calculated order, spins are opposed in 2/3 of the V–V pairs at 7.53 Å and in 2/3 at 7.57 Å. The real crystal's pattern can be another.", "It isn't an altermagnet, since a translation takes one spin's atoms to the other's, which makes the two spins' bands the same at every k-point. None of the orders that were searched is one.", "The remaining notes are on the crystal's structure and ground state.", "In its magnetic order, a distortion strains the crystal by up to 0.4% and shifts atoms by up to 0.02 Å, which is averaged out in the structure that is given.", "Without a U, the gap in r²SCAN of a compound with moments on an open d shell can be several times too narrow."]}}